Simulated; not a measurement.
{"formula": "LiCaAlN2", "space_group": "P2_1/c", "property": "Seebeck coefficient against doping and temperature", "of": {"carriers": "electrons"}, "method": {"name": "Boltzmann equation at a constant relaxation time, on HSE06's bands with spin–orbit coupling, as our own script fitted them to its levels and r²SCAN's", "program": "The DFT code and BoltzTraP2 26.3.1", "known_error": "In our only tests with gaps over 1 eV in r²SCAN, on three oxides and TiCoSb, whose gaps reach 2.2 eV, it fell short of all 14 measured coefficients, typically by a third."}, "notes": ["BoltzTraP2 interpolated the bands from 527 k-points that symmetry leaves distinct, and misses further points near the edges by about 1 meV.", "Each mass is that of one parabolic band with as many electrons and the same conductivity or Seebeck coefficient.", "The values without an axis are for grains of all orientations side by side. In so low a symmetry the axes are the conductivity's principal ones, which are found anew at each doping and temperature.", "While one sign of carrier conducts, the coefficient depends on how the relaxation time changes with energy, and not on its length. The second set of values has scattering in proportion to the density of states, which in doped crystals missed measurements by more, nearly always falling short, and sometimes had the wrong sign.", "The highest power factor is sought among the dopings of 10¹⁷ to 10²¹ per cm³ that give the coefficient the carriers' own sign, and leave the Fermi level within 0.5 eV of the gap.", "Doping only moves the Fermi level in the static crystal's bands, which is crude at 10²¹ per cm³. Phonon drag and polarons are left out, and whether the crystal can be so doped or so heated isn't calculated.", "The remaining notes are on the crystal's structure and ground state.", "The gap in r²SCAN is typically 20 to 30% too narrow, by our tests."], "values": {"net_doping_per_cm3": [1e+18, 1e+19, 1e+20, 1e+21], "seebeck_coefficient_microvolt_per_K": {"300 K": [-568, -371, -185, -52], "600 K": [-657, -459, -264, -94], "900 K": [-705, -507, -310, -127]}, "seebeck_coefficient_with_scattering_by_density_of_states_microvolt_per_K": {"300 K": [-511, -316, -142, -32], "600 K": [-608, -410, -220, -63], "900 K": [-659, -461, -266, -91]}, "seebeck_coefficient_by_axis_microvolt_per_K": {"best conducting": {"300 K": [-559, -362, -177, -48], "600 K": [-648, -450, -256, -86], "900 K": [-695, -496, -300, -116]}, "second": {"300 K": [-580, -383, -194, -54], "600 K": [-666, -468, -273, -102], "900 K": [-716, -518, -321, -138]}, "third": {"300 K": [-572, -376, -189, -55], "600 K": [-664, -466, -271, -98], "900 K": [-709, -511, -314, -125]}}, "conductivity_over_relaxation_time_1e18_per_ohm_m_s": {"300 K": [0.041, 0.41, 4.2, 41], "600 K": [0.041, 0.41, 4.1, 39], "900 K": [0.04, 0.4, 4.0, 38]}, "conductivity_over_relaxation_time_by_axis_1e18_per_ohm_m_s": {"best conducting": {"300 K": [0.066, 0.66, 6.5, 57], "600 K": [0.062, 0.62, 6.1, 54], "900 K": [0.057, 0.57, 5.7, 50]}, "second": {"300 K": [0.045, 0.45, 4.7, 51], "600 K": [0.049, 0.49, 4.9, 51], "900 K": [0.049, 0.49, 5.0, 50]}, "third": {"300 K": [0.013, 0.13, 1.3, 14], "600 K": [0.013, 0.13, 1.3, 14], "900 K": [0.013, 0.13, 1.3, 13]}}, "fermi_level_above_the_conduction_band_bottom_eV": {"300 K": [-0.1, -0.04, 0.03, 0.2], "600 K": [-0.26, -0.14, -0.01, 0.19], "900 K": [-0.44, -0.26, -0.08, 0.17]}, "conductivity_mass_in_electron_masses": {"300 K": [0.68, 0.68, 0.68, 0.69], "600 K": [0.68, 0.68, 0.68, 0.71], "900 K": [0.71, 0.71, 0.71, 0.75]}, "seebeck_mass_in_electron_masses": {"300 K": [1.8, 1.8, 1.8, 1.7], "600 K": [1.8, 1.8, 1.8, 1.7], "900 K": [1.7, 1.7, 1.7, 1.6]}, "highest_power_factor_over_relaxation_time_1e10_W_per_m_K2_s": {"300 K": 15, "600 K": 40, "900 K": 63}, "doping_at_that_power_factor_per_cm3": {"300 K": 2e+20, "600 K": 5e+20, "900 K": 7e+20}, "seebeck_coefficient_at_that_power_factor_microvolt_per_K": {"300 K": -133, "600 K": -145, "900 K": -158}, "gap_of_these_bands_eV": 4.01}, "structure": {"cell": {"a": 5.751, "b": 6.845, "c": 5.783, "beta": 90.19}, "sites": [["Li", "4e", 0.132, 0.099, 0.0913], ["Ca", "4e", 0.4723, 0.1284, 0.759], ["Al", "4e", 0.1205, 0.6397, 0.0736], ["N", "4e", 0.2116, 0.1067, 0.4344], ["N", "4e", 0.2314, 0.647, 0.3928]], "relaxed_in": "r²SCAN", "starting_structure": "a calculated one from the Materials Project"}, "ground_state": {"method": "r²SCAN", "program": "dft", "energy_above_hull_meV_per_atom": 0, "magnetic_order": "none"}, "notes_on_the_results": {"notes": ["The bands are r²SCAN's, corrected by a fit to HSE06's own levels at 40 k-points. Near the edges the fit misses a point that is left out of it by about 4 meV, on average.", "The bands have a gap of 4.01 eV, against a gap of 3.27 eV in r²SCAN with spin–orbit coupling.", "Within 0.3 eV of their bottom, the conduction bands have minima at the zone-boundary point k = (0, 0, 0.5) (one valley, shared by 2 bands) and at Γ (one valley, 0.03 eV higher). Here k is in the reciprocal axes of the conventional cell. Valleys with a barrier of under 15 meV between them count as one."]}, "run_times": {"this_property": ["r²SCAN+SOC single point with band energies, 7 runs (20 atoms, 36 k-points): from 12 s (bands at 10 k-points) to 1.7 min (bands at 130 k-points) on 16 vCPUs, summing to 5.4 min.", "Gaussian-process model of a hybrid's correction to the bands, 3 runs: 4 to 5 s each on 4 vCPUs, summing to 13 s.", "HSE06+SOC single point with band energies, 2 runs (20 atoms, 3×3×3 k-mesh, light settings): 49 s (bands at 12 k-points) and 2.1 min (bands at 18 k-points) on 16 vCPUs.", "BoltzTraP2, band interpolation and Boltzmann transport (20 atoms, 14 bands, 527 irreducible k-points): 6 s on 4 vCPUs (AMD EPYC).", "BoltzTraP2, band interpolation and search for valleys (20 atoms, 14 bands, 527 irreducible k-points): 4 s on 4 vCPUs (AMD EPYC).", "Together these used 2.3 vCPU-hours."]}}